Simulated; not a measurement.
{"material": "Pm-3m NiAl(111) on Cmcm Y₃Ge₄(001)", "family": "joints between two conductors", "design": {"substrate": "Y3Ge4", "film": "NiAl", "fit": 1}, "method": "One abrupt interface between two stoichiometric slabs in vacuum, at 0 K, with the film strained to the substrate. Indices are on the axes of each space group's standard setting. Each crystal was relaxed beforehand in r²SCAN+rVV10 in VASP. The learned potential PET-MAD ranked its faces and endings, and with D3 chose the arrangement, and but for magnetic metals and some other magnets set the film's thinning and inner displacements and each slab's far face, which DFT holds as they are. r²SCAN+rVV10 in our DFT code (PAW, 480 eV, dipole correction) relaxed up to 6 Å on each side of the interface, and the same atoms of each slab alone, for up to three pairs of endings. The values are those of the pair with the highest work of separation less the cost of its two cuts, which is the potential's less what the bare slabs gain in DFT.", "check_against_measurements": {"summary": "The works were compared with published values for 30 pairs. The 6 pairs of solid elements, whose values rest on estimated surface energies, were 0.27 J/m² off (root mean square), but the 24 of a metal on a carbide, nitride or boride, mostly measured as liquid drops and then raised by 28% (the median by which the solid metals' calculated surface energies exceed their liquids' measured surface tensions), were 1.3 J/m² too high on average, and their differences hardly beat predicting none (1.15 against 1.26 J/m²). The work functions of 41 faces, nearly all of elements, were 0.31 eV off, and 0.11 eV too low on average. Works between other compounds, and the distance, are unchecked. About a fifth of the library was added after this comparison: most of its magnets, ordered alloys and semimetals, every crystal of over 24 atoms, and those with Pr, Nd or a noble gas.", "properties": {"work of separation": {"bar": "missed, with an error in a change of 1.18 J/m², against a bar of 0.45 and 1.44 for predicting no change", "least_change_taken_as_resolved": "1.45 J/m²"}, "contact potential": {"bar": "missed, with an error in a change of 0.41 eV, against a bar of 0.30 and 0.82 for predicting no change", "least_change_taken_as_resolved": "0.45 eV"}}}, "warnings": ["Nothing tests how far the two crystals would react in time, or whether this interface could be grown. Other faces, endings or oxygen contents can give very different values."], "caution": "Some of these results are doubtful; see the notes after them.", "substrate": {"formula": "Y3Ge4", "space_group": "Cmcm", "lattice_lengths_A": [4.066, 10.633, 14.208], "face": "(001)", "cells_in_the_ending": 1, "outer_planes_before_relaxing": "YGe, YGe at 2.2 Å", "on_the_relaxed_bare_face": "each element's outermost atom lies at a depth of 0.0 Å for Ge and 0.0 Å for Y", "bare_work_function_eV": 2.99}, "film": {"formula": "NiAl", "space_group": "Pm-3m", "lattice_lengths_A": [2.857, 2.857, 2.857], "face": "(111)", "cells_in_the_ending": 1, "outer_planes_before_relaxing": "Ni, Al at 0.8 Å, Ni at 1.6 Å, Al at 2.5 Å", "on_the_relaxed_bare_face": "each element's outermost atom lies at a depth of 0.0 Å for Ni and 0.5 Å for Al", "note": "The lattice lengths are the unstrained crystal's, and the bare levels the strained film's.", "bare_work_function_eV": 4.42}, "fit": "6 cells of NiAl(111) on 4 of Y₃Ge₄(001), with [10-1] along [100], in 86.5 Å² and 140 atoms; the film is strained by +1.3% and +0.6% in the plane and −0.1% along its normal", "values": {"work_of_separation_J_per_m2": 2.74, "shortest_distance_across_A": 2.3, "contact_potential_eV": 1.44}, "standard_errors": {"work_of_separation_J_per_m2": 0.06, "contact_potential_eV": 0.73, "shortest_distance_across_A": 0.01}, "definitions": {"work_of_separation_J_per_m2": "The energy to part the interface into two relaxed slabs, with the film still strained.", "shortest_distance_across_A": "The shortest distance between an atom of the substrate and one of the film.", "contact_potential_eV": "The film's work function less the substrate's, on the bare faces that join.", "standard_errors": "Rough allowances for tied endings, a field in a slab, charge in r²SCAN's bands or a semimetal's gap on the k-mesh. They aren't statistical, and leave out the method's own error."}, "search": ["the learned potential PET-MAD, with D3's dispersion, relaxed 96 placings of 6 pairs of endings, and has a work of separation of 2.95 J/m² for this one", "Y₃Ge₄ ends, before relaxing and in one cell of its face, in YGe, YGe at 2.2 Å", "NiAl ends, before relaxing and in one cell of its face, in Ni, Al at 0.8 Å, Ni at 1.6 Å, Al at 2.5 Å"], "other_endings": ["in the same DFT with Y₃Ge₄ ending in Ge, YGe at 1.5 Å, which ranks 0.07 J/m² behind: contact potential −0.02 eV and work of separation 2.62 J/m², with a bare work function of 4.44 eV for Y₃Ge₄ and Ni–Ge nearest across (its joined cell's furthest atom, of Ge, moved 1.01 Å)", "in the same DFT with Y₃Ge₄ ending in YGe, Ge at 1.5 Å, YGe at 3.0 Å, which ranks 0.27 J/m² behind: contact potential +0.32 eV and work of separation 2.54 J/m², with a bare work function of 4.11 eV for Y₃Ge₄ and Ni–Ge nearest across (its joined cell's furthest atom, of Ge, moved 0.87 Å)", "another pair of endings ties with the first, in this ranking or in the potential's alone, so its values could have come first"], "bonding": "shortest distance across 2.30 Å (Ni–Ge, the film's atom first); contacts within 1.17 times their covalent radii and 0.7 Å of both atoms' shortest: Ni–Ge 12.7 per nm² at 2.30–2.64 Å, Al–Ge 2.3 per nm² at 2.59–2.80 Å, Ni–Y 13.9 per nm² at 2.61–3.20 Å, Al–Y 10.4 per nm² at 2.84–3.45 Å", "structure": {"cell_A": [[4.066, 0.0, 0.0], [0.0, 21.267, 0.0], [0.0, 0.0, 38.4]], "symbols": "Ge Y Ge Y Ge Ge Y Ge Y Ge Y Ge Ge Y Ge Y Ge Y Ge Ge Y Ge Y Ge Y Ge Ge Y Ge Y Ge Y Ge Ge Y Ge Y Ge Y Ge Ge Y Ge Y Ge Y Ge Ge Y Ge Y Ge Y Ge Ge Y Al Ni Al Ni Al Ni Al Ni Al Ni Al Ni Al Ni Al Ni Al Ni Al Ni Al Ni Al Ni Al Ni Al Ni Al Ni Al Ni Al Ni Al Ni Al Ni Al Ni Al Ni Al Ni Al Ni Al Ni Al Ni Al Ni Al Ni Al Ni Al Ni Al Ni Al Ni Al Ni Al Ni Al Ni Al Ni Al Ni Al Ni Al Ni Al Ni Al Ni Al Ni Al Ni", "substrate_atoms": 56, "positions_from_the_learned_potential_A": [[0.0, 10.05, 6.76], [2.03, 12.39, 7.86], [4.06, 14.69, 8.1], [2.03, 15.45, 10.12], [0.0, 13.0, 10.02], [0.0, 14.67, 12.07], [2.03, 12.44, 12.25], [0.0, 10.63, 13.62], [4.07, 14.22, 15.06], [2.03, 11.94, 15.17], [0.0, 11.15, 17.12], [2.03, 13.58, 17.16], [2.04, 11.47, 19.4], [4.07, 13.94, 19.18], [2.03, 15.37, 6.76], [0.0, 17.7, 7.86], [2.03, 20.0, 8.1], [4.07, 20.77, 10.12], [2.04, 18.32, 10.02], [2.03, 19.99, 12.07], [4.07, 17.75, 12.25], [2.03, 15.95, 13.62], [2.03, 19.4, 15.03], [4.06, 17.19, 15.34], [2.03, 16.51, 17.57], [0.0, 18.85, 17.26], [0.0, 16.74, 20.09], [2.04, 19.64, 19.45], [0.0, 20.69, 6.76], [2.03, 1.75, 7.86], [4.06, 4.05, 8.1], [2.03, 4.82, 10.12], [0.0, 2.37, 10.02], [0.0, 4.04, 12.07], [2.03, 1.8, 12.25], [0.0, 0.0, 13.62], [4.07, 3.61, 15.03], [2.03, 1.37, 15.1], [0.0, 0.47, 16.92], [2.03, 3.02, 17.19], [2.03, 1.1, 18.84], [0.0, 3.02, 19.5], [2.03, 4.74, 6.76], [0.0, 7.07, 7.86], [2.03, 9.37, 8.1], [4.07, 10.13, 10.12], [2.04, 7.68, 10.02], [2.03, 9.36, 12.07], [4.07, 7.12, 12.25], [2.03, 5.32, 13.62], [2.03, 8.86, 14.96], [4.06, 6.57, 15.2], [2.03, 6.03, 17.42], [4.06, 8.2, 17.04], [2.04, 5.82, 20.32], [0.01, 9.03, 19.74], [2.04, 3.48, 31.64], [0.01, 4.67, 30.85], [0.01, 2.3, 30.16], [2.04, 3.49, 29.22], [0.01, 4.67, 28.43], [0.01, 2.31, 27.63], [2.04, 3.5, 26.79], [0.01, 4.67, 26.03], [0.01, 2.3, 25.14], [2.04, 3.5, 24.37], [0.01, 4.65, 23.64], [0.0, 2.34, 22.6], [2.04, 3.54, 21.91], [0.0, 4.84, 21.33], [0.01, 21.21, 31.64], [2.04, 1.12, 30.85], [2.04, 20.03, 30.16], [0.01, 21.21, 29.22], [2.04, 1.13, 28.43], [2.04, 20.03, 27.63], [0.01, 21.22, 26.79], [2.04, 1.14, 25.96], [2.04, 20.06, 25.12], [0.01, 21.24, 24.3], [2.04, 1.14, 23.49], [2.04, 20.08, 22.55], [0.01, 0.0, 21.65], [2.04, 1.27, 21.12], [2.04, 17.66, 31.64], [0.01, 18.85, 30.85], [0.01, 16.48, 30.16], [2.04, 17.66, 29.22], [0.01, 18.85, 28.43], [0.01, 16.49, 27.63], [2.04, 17.68, 26.79], [0.01, 18.87, 25.98], [0.01, 16.51, 25.15], [2.04, 17.68, 24.34], [0.01, 18.91, 23.55], [0.01, 16.53, 22.68], [2.04, 17.69, 21.87], [0.01, 18.84, 21.22], [0.01, 14.12, 31.64], [2.04, 15.3, 30.85], [2.04, 12.94, 30.16], [0.01, 14.12, 29.22], [2.04, 15.31, 28.43], [2.04, 12.95, 27.63], [0.01, 14.13, 26.79], [2.04, 15.31, 25.96], [2.04, 12.96, 25.05], [0.01, 14.17, 24.38], [2.04, 15.31, 23.48], [2.04, 12.94, 22.37], [0.01, 14.19, 22.0], [2.04, 15.39, 21.0], [2.04, 10.57, 31.64], [0.01, 11.76, 30.85], [0.01, 9.39, 30.16], [2.04, 10.57, 29.22], [0.01, 11.76, 28.43], [0.01, 9.4, 27.63], [2.04, 10.59, 26.79], [0.01, 11.8, 25.91], [0.01, 9.44, 25.16], [2.04, 10.62, 24.31], [0.01, 11.78, 23.39], [0.01, 9.39, 22.66], [2.04, 10.48, 21.82], [0.01, 11.74, 20.9], [0.01, 7.03, 31.64], [2.04, 8.21, 30.85], [2.04, 5.85, 30.16], [0.01, 7.03, 29.22], [2.04, 8.22, 28.43], [2.04, 5.86, 27.63], [0.01, 7.04, 26.79], [2.04, 8.23, 26.02], [2.04, 5.85, 25.22], [0.01, 7.04, 24.42], [2.04, 8.25, 23.63], [2.04, 5.86, 22.82], [0.01, 7.05, 22.03], [2.04, 8.06, 21.3]], "relaxed_positions_A": [[0.0, 10.05, 6.76], [2.03, 12.39, 7.86], [4.06, 14.69, 8.1], [2.03, 15.45, 10.12], [0.0, 13.0, 10.02], [0.0, 14.67, 12.07], [2.03, 12.44, 12.25], [0.0, 10.63, 13.62], [4.07, 14.17, 15.02], [2.03, 11.91, 15.15], [0.0, 11.12, 17.1], [2.03, 13.55, 17.17], [2.04, 11.43, 19.42], [4.07, 13.95, 19.17], [2.03, 15.37, 6.76], [0.0, 17.7, 7.86], [2.03, 20.0, 8.1], [4.07, 20.77, 10.12], [2.04, 18.32, 10.02], [2.03, 19.99, 12.07], [4.07, 17.75, 12.25], [2.03, 15.95, 13.62], [2.03, 19.38, 15.02], [4.07, 17.17, 15.3], [2.03, 16.49, 17.47], [0.0, 18.8, 17.29], [0.01, 16.74, 20.1], [2.04, 19.57, 19.43], [0.0, 20.69, 6.76], [2.03, 1.75, 7.86], [4.06, 4.05, 8.1], [2.03, 4.82, 10.12], [0.0, 2.37, 10.02], [0.0, 4.04, 12.07], [2.03, 1.8, 12.25], [0.0, 0.0, 13.62], [4.07, 3.56, 15.0], [2.03, 1.34, 15.12], [0.0, 0.41, 16.92], [2.04, 2.96, 17.21], [2.04, 1.05, 18.85], [0.0, 2.94, 19.53], [2.03, 4.74, 6.76], [0.0, 7.07, 7.86], [2.03, 9.37, 8.1], [4.07, 10.13, 10.12], [2.04, 7.68, 10.02], [2.03, 9.36, 12.07], [4.07, 7.12, 12.25], [2.03, 5.32, 13.62], [2.03, 8.81, 14.96], [4.07, 6.54, 15.21], [2.03, 6.0, 17.4], [4.07, 8.17, 17.07], [2.04, 5.85, 20.32], [0.01, 9.08, 19.74], [2.04, 3.49, 31.66], [0.01, 4.67, 30.87], [0.01, 2.31, 30.19], [2.04, 3.49, 29.25], [0.01, 4.68, 28.46], [0.01, 2.32, 27.65], [2.04, 3.5, 26.81], [0.01, 4.67, 26.04], [0.01, 2.31, 25.16], [2.04, 3.5, 24.38], [0.01, 4.66, 23.63], [0.01, 2.34, 22.62], [2.04, 3.55, 21.92], [0.01, 4.85, 21.31], [0.0, 21.21, 31.66], [2.04, 1.13, 30.87], [2.04, 20.03, 30.19], [0.0, 21.21, 29.25], [2.04, 1.13, 28.46], [2.04, 20.04, 27.65], [0.01, 21.23, 26.81], [2.04, 1.14, 25.97], [2.04, 20.06, 25.14], [0.01, 21.24, 24.3], [2.04, 1.14, 23.5], [2.04, 20.08, 22.59], [0.0, 0.0, 21.65], [2.04, 1.27, 21.14], [2.04, 17.67, 31.66], [0.01, 18.85, 30.87], [0.01, 16.49, 30.19], [2.04, 17.67, 29.25], [0.01, 18.86, 28.46], [0.01, 16.49, 27.65], [2.04, 17.68, 26.81], [0.01, 18.87, 25.99], [0.01, 16.51, 25.18], [2.04, 17.68, 24.34], [0.01, 18.92, 23.58], [0.01, 16.54, 22.73], [2.04, 17.69, 21.89], [0.01, 18.83, 21.25], [0.0, 14.12, 31.66], [2.04, 15.31, 30.87], [2.04, 12.94, 30.19], [0.0, 14.12, 29.25], [2.04, 15.31, 28.46], [2.04, 12.95, 27.65], [0.01, 14.14, 26.81], [2.04, 15.3, 25.97], [2.04, 12.96, 25.07], [0.01, 14.19, 24.41], [2.04, 15.3, 23.49], [2.04, 12.94, 22.3], [0.01, 14.21, 22.0], [2.04, 15.43, 21.0], [2.04, 10.58, 31.66], [0.01, 11.76, 30.87], [0.01, 9.4, 30.19], [2.04, 10.58, 29.25], [0.01, 11.77, 28.46], [0.01, 9.41, 27.65], [2.04, 10.59, 26.81], [0.01, 11.81, 25.91], [0.01, 9.44, 25.18], [2.04, 10.62, 24.31], [0.01, 11.81, 23.39], [0.01, 9.41, 22.71], [2.04, 10.51, 21.83], [0.01, 11.79, 20.91], [0.0, 7.03, 31.66], [2.04, 8.22, 30.87], [2.04, 5.85, 30.19], [0.0, 7.04, 29.25], [2.04, 8.22, 28.46], [2.04, 5.86, 27.65], [0.01, 7.05, 26.81], [2.04, 8.23, 26.02], [2.04, 5.85, 25.23], [0.01, 7.04, 24.42], [2.04, 8.26, 23.64], [2.04, 5.87, 22.83], [0.01, 7.06, 22.03], [2.04, 8.08, 21.31]], "largest_force_eV_per_A": 0.028}, "notes_on_the_results": {"warnings": ["The joined cell has rearranged, moving an atom of Ge in Y₃Ge₄ by 2.4 Å, and another search could end elsewhere.", "The crystals have begun to react or mix, and the values include that. These atoms have lost at least half of their shortest bonds to their own crystal, and are bonded to the other: 1 Ge of Y₃Ge₄ (from Y to Ni)."]}, "run_times": ["structure search with the learned potential PET-MAD and D3 (140 atoms): 235 s on 16 vCPUs (Intel Xeon).", "r²SCAN+rVV10 relaxation of a slab in our DFT code, 7 runs (56 to 140 atoms): 65 to 1,018 s each on 16 vCPUs (Intel Xeon).", "r²SCAN+rVV10 single point of a slab in our DFT code, 7 runs (56 to 140 atoms): 62 to 524 s each on 16 vCPUs (AMD EPYC, Intel Xeon)."]}